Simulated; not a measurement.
{"formula": "Ca4Hf4O11", "space_group": "Pm", "property": "surface energy and band edges", "of": {"face": "(1 0 0)", "terminations": ["half a plane of O, with O at 0.58 Å and CaHf2 at 1.10 Å beneath it as cut", "half a plane of O, with 2 O at 0.57 Å and Ca2Hf2 at 1.67 Å beneath it as cut"]}, "method": {"name": "r²SCAN on a slab", "program": "dft"}, "notes": ["The cut leaves half of one plane on each side, and a face that ends in a whole plane can have very different values.", "The cut breaks 13.2 Ca–O (2.33 to 2.85 Å) and 8.8 Hf–O (2.08 to 2.09 Å) bonds per nm², for the two new faces together.", "The slab's two sides differ, so its energy and stress are their means, and any pair of numbers is in the order of the terminations.", "The slab is bare and stoichiometric. A learned potential (PET-OMat) chose its cut.", "The values leave out spin–orbit coupling."], "caution": "Some of these results are doubtful; see the notes after them.", "structure": {"cell": {"a": 5.575, "b": 7.962, "c": 5.728, "beta": 89.97}, "sites": [["Ca", "1a", 0, 0, 0], ["Ca", "1a", 0.4799, 0, 0.4953], ["Ca", "1b", 0.4967, 0.5, 0.5778], ["Ca", "1b", 0.9656, 0.5, 0.0968], ["Hf", "2c", 0.4896, 0.2503, 0.0442], ["Hf", "2c", 0.989, 0.2503, 0.547], ["O", "1a", 0.5932, 0, 0.0866], ["O", "1a", 0.8892, 0, 0.5868], ["O", "1b", 0.0859, 0.5, 0.5077], ["O", "2c", 0.1902, 0.1968, 0.2475], ["O", "2c", 0.293, 0.1988, 0.7482], ["O", "2c", 0.69, 0.2998, 0.344], ["O", "2c", 0.789, 0.3025, 0.8454]], "relaxed_in": "r²SCAN", "starting_structure": "a calculated one from the Open Quantum Materials Database", "slab": {"atoms": 114, "thickness_A": 16.7, "surface_cell": {"a": 7.96, "b": 11.46, "gamma": 90.0}}}, "values": {"mean_surface_energy_J_per_m2": null, "ionisation_energy_eV": null, "electron_affinity_eV": null}, "ground_state": {"method": "r²SCAN", "program": "dft", "energy_above_hull_meV_per_atom": 68, "magnetic_order": "none"}, "notes_on_the_results": {"notes": ["Those differ slightly, which adds to the error of any difference between the runs, and can by itself fail a check.", "As cut, the slab seems to have an electric field inside, from a polar cut or from charge that passes between its sides, and it wasn't relaxed. Another termination of this face needn't have one. Such a field tilts a slab's levels, and makes its energy depend on its thickness. So its figures are unreliable, and none is given as a value.", "The remaining notes are on the crystal's structure and ground state.", "At its size, the gap in r²SCAN is typically 20 to 40% too narrow, by our tests, and can be under half the real one."], "on_the_method": {"known_error": "None applies, since it gives no value."}}, "run_times": {"this_property": ["The learned potential PET-OMat, first guess at the structure, which DFT may not use (19 atoms): 12 s on 4 vCPUs (AMD EPYC).", "The learned potential PET-OMat, screening and relaxations of candidate slabs, 5 runs (at most 128 atoms): from 2.7 min (1 face) to 13 min (13 faces) on 16 vCPUs (AMD EPYC), summing to 28 min.", "r²SCAN single point, 26 runs: from 15 s (19 atoms, 140 k-points) to 6.2 min (114 atoms, 35 k-points, cell with vacuum) on 16 vCPUs (AMD EPYC), summing to 56 min.", "r²SCAN single point, 7 runs: from 32 s (19 atoms, 150 k-points) to 5.5 min (76 atoms, 16 k-points, cell with vacuum) on 4 vCPUs, summing to 20 min.", "r²SCAN relaxation in a fixed cell (38 atoms, 16 k-points, cell with vacuum, 7 steps): 4.7 min on 4 vCPUs (Intel Xeon Platinum 8124M).", "r²SCAN relaxation in a fixed cell, 3 runs (cell with vacuum): from 73 s (76 atoms, 9 k-points, 10 steps) to 3.0 min (114 atoms, 9 k-points, 8 steps) on 16 vCPUs, summing to 5.5 min.", "r²SCAN single point with band energies, 2 runs (cell with vacuum): 2.6 min (57 atoms, 30 k-points, bands at 38 k-points) and 6.0 min (114 atoms, 16 k-points, bands at 20 k-points) on 16 vCPUs (AMD EPYC).", "r²SCAN single point with band energies, 2 runs (19 atoms, bands at 1 k-point): 23 s (64 k-points) and 27 s (84 k-points) on 4 vCPUs (AMD EPYC).", "HSE06 single point (19 atoms, 64 k-points): 50 s on 16 vCPUs (AMD EPYC).", "HSE06 single point, 2 runs (9 k-points, cell with vacuum): 82 s (38 atoms) and 9.1 min (76 atoms) on 16 vCPUs (AMD EPYC).", "r²SCAN single point, 2 runs (95 atoms, cell with vacuum): 7.6 min (16 k-points) and 18 min (49 k-points) on 16 vCPUs (AMD EPYC).", "Together these used 38 vCPU-hours.", "These runs were for 10 cuts of its faces together."]}}